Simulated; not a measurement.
{"material": "amorphous Hf₀.₉Zr₀.₁O₂ on monolayer WS₂", "family": "amorphous insulators on monolayer channels", "design": {"channel": "WS2", "host": "Hf", "guest": "Zr", "share": 0.1, "nitrogen": 0}, "what": "one cell of amorphous Hf₀.₉Zr₀.₁O₂", "formula": "Hf30Zr3O66", "method": "Quenched from the melt with the learned potential PET-MAD, which also gave the vibrations, and relaxed with its cell in r²SCAN (our DFT code). The gap with vibrations is from one snapshot, so its difference from the gap at rest is noisy. A gap is at Γ. It passes over one filled level for every 20 anions, and up to as many empty ones that are spread over fewer than ten atoms. The optical permittivity is from r²SCAN in VASP.", "check_against_measurements": {"summary": "This method failed its check, against 20 barriers for holes by photoemission on MoS₂ and WS₂ of one or more layers. A change of insulator was 1.31 eV off (root mean square), where 0.5 was allowed and predicting no change gives 1.28. The values were 1.0 eV off, and the worst, one each of TiO₂ and ZnO, 2.5 eV. Three changes of channel on silica were 0.95 eV off, against 0.57. Six conduction edges by internal photoemission were from 0.4 eV too low to 1.4 eV too high. These figures are from before hydrogen was tethered to the anions in the melt. The channel's gap, which the barrier for electrons subtracts, is unchecked, as are the density, the permittivity and the bonds.", "properties": {}}, "caveats": ["By our own rule, a cell is partly crystallised if its cations' strongest Bragg peak is over half a perfect crystal's. Glassy ones have 0.15 to 0.4 of it, and some lie between.", "The hybrid's gaps of these glasses can miss those of real films by about 2 eV either way. Silica's is 9.9 eV against a measured 8.9 (Afanas'ev and Stesmans, 2000)."], "quench_ps": 13.8, "partly_crystallised": false, "density_g_cm3": 8.628, "optical_permittivity_zz": 4.09, "gap_ev": {"r2scan": 4.395, "hse06": 5.478, "dielectric_dependent_pbe0": 6.193, "dielectric_dependent_pbe0_with_vibrations": 5.878}, "cations": {"Hf": {"anions_around": 6.533, "median_bond_angstrom": 2.118}, "Zr": {"anions_around": 5.667, "median_bond_angstrom": 2.062}}, "largest_force_left_ev_angstrom": 0.048, "structure_from_learned_potential": {"lattice_angstrom": [[10.892, 0.0, 0.0], [0.0, 10.892, 0.0], [0.0, 0.0, 10.892]], "sites_fractional": [["Hf", 0.4584, 0.4424, 0.1987], ["Hf", 0.4303, 0.786, 0.1984], ["Hf", 0.6202, 0.0428, 0.767], ["Hf", 0.6403, 0.9312, 0.0473], ["Hf", 0.4189, 0.4347, 0.543], ["O", 0.7277, 0.0536, 0.3569], ["O", 0.1604, 0.5353, 0.2253], ["Hf", 0.9494, 0.5551, 0.2594], ["O", 0.762, 0.2939, 0.3651], ["O", 0.0623, 0.087, 0.3629], ["O", 0.1965, 0.1066, 0.8003], ["O", 0.0299, 0.9088, 0.2143], ["O", 0.3607, 0.4658, 0.3623], ["Hf", 0.5969, 0.7736, 0.5117], ["O", 0.6132, 0.6839, 0.841], ["O", 0.7374, 0.6747, 0.6314], ["O", 0.4837, 0.741, 0.3636], ["O", 0.3439, 0.6244, 0.8992], ["Zr", 0.141, 0.3776, 0.1276], ["O", 0.3755, 0.6108, 0.1534], ["O", 0.3157, 0.2715, 0.5708], ["O", 0.2093, 0.231, 0.2324], ["Hf", 0.9323, 0.2324, 0.3639], ["O", 0.3255, 0.8248, 0.0214], ["Hf", 0.2063, 0.9408, 0.9224], ["O", 0.5615, 0.5617, 0.5282], ["Hf", 0.7823, 0.7997, 0.7773], ["Hf", 0.2044, 0.6638, 0.0667], ["O", 0.5186, 0.2632, 0.15], ["O", 0.0261, 0.9991, 0.9959], ["O", 0.7456, 0.4082, 0.6205], ["O", 0.4443, 0.0582, 0.6973], ["O", 0.4148, 0.1583, 0.3587], ["O", 0.6678, 0.897, 0.6691], ["O", 0.8373, 0.5621, 0.4099], ["Hf", 0.3506, 0.4431, 0.9115], ["Hf", 0.8516, 0.9298, 0.3218], ["O", 0.2528, 0.7855, 0.4888], ["O", 0.4479, 0.2635, 0.8866], ["O", 0.6845, 0.2096, 0.8247], ["Hf", 0.8217, 0.2485, 0.6782], ["O", 0.9273, 0.8169, 0.6826], ["O", 0.6713, 0.1382, 0.6092], ["O", 0.7974, 0.8875, 0.1475], ["Hf", 0.4403, 0.7693, 0.847], ["Hf", 0.9523, 0.8234, 0.0472], ["Hf", 0.5902, 0.1289, 0.4465], ["O", 0.2562, 0.0106, 0.2672], ["Hf", 0.2462, 0.6174, 0.3804], ["O", 0.1077, 0.7837, 0.9478], ["O", 0.7557, 0.8039, 0.4183], ["Hf", 0.1001, 0.0783, 0.162], ["O", 0.4632, 0.7614, 0.6562], ["O", 0.0217, 0.6838, 0.1385], ["O", 0.5254, 0.9321, 0.8975], ["O", 0.9146, 0.1604, 0.8269], ["O", 0.7067, 0.464, 0.878], ["Hf", 0.9099, 0.7026, 0.5364], ["Hf", 0.2299, 0.1811, 0.4197], ["O", 0.3217, 0.3636, 0.0789], ["O", 0.533, 0.4717, 0.0205], ["O", 0.4645, 0.4506, 0.7295], ["O", 0.7985, 0.3066, 0.0339], ["O", 0.2314, 0.0224, 0.5169], ["O", 0.9796, 0.3774, 0.2384], ["Hf", 0.1532, 0.9001, 0.3769], ["Zr", 0.6404, 0.5288, 0.7185], ["Hf", 0.0882, 0.4566, 0.5804], ["O", 0.4954, 0.9693, 0.1671], ["O", 0.6705, 0.1115, 0.0458], ["O", 0.5489, 0.3185, 0.4777], ["O", 0.0924, 0.3175, 0.4498], ["O", 0.51, 0.9511, 0.4899], ["O", 0.2954, 0.8751, 0.7742], ["O", 0.2559, 0.5315, 0.5615], ["O", 0.0546, 0.2421, 0.0222], ["O", 0.6089, 0.4977, 0.2714], ["O", 0.2615, 0.0725, 0.0438], ["Hf", 0.6891, 0.4459, 0.4245], ["Hf", 0.3563, 0.9068, 0.5957], ["Hf", 0.3917, 0.1258, 0.1756], ["Zr", 0.3476, 0.2061, 0.7454], ["O", 0.9802, 0.5777, 0.6463], ["O", 0.2383, 0.7659, 0.256], ["O", 0.0011, 0.3391, 0.7016], ["O", 0.0658, 0.5983, 0.426], ["O", 0.5802, 0.7483, 0.0834], ["O", 0.2306, 0.3519, 0.7997], ["Hf", 0.6243, 0.2994, 0.9822], ["Hf", 0.6905, 0.5998, 0.015], ["O", 0.8089, 0.5683, 0.1439], ["Hf", 0.8534, 0.1423, 0.0095], ["O", 0.9848, 0.8465, 0.435], ["Hf", 0.0773, 0.2425, 0.8382], ["O", 0.9154, 0.1275, 0.1911], ["O", 0.7639, 0.9576, 0.8919], ["O", 0.8276, 0.7231, 0.9475], ["O", 0.9009, 0.1799, 0.5359], ["O", 0.1643, 0.5003, 0.9848]]}, "structure_after_r2scan": {"lattice_angstrom": [[10.897, -0.238, -0.094], [-0.238, 11.037, -0.01], [-0.094, -0.01, 10.703]], "sites_fractional": [["Hf", 0.4552, 0.4417, 0.2008], ["Hf", 0.4276, 0.7825, 0.1971], ["Hf", 0.62, 0.0427, 0.7572], ["Hf", 0.6384, 0.9331, 0.0482], ["Hf", 0.4185, 0.4351, 0.5448], ["O", 0.7615, 0.0715, 0.3625], ["O", 0.1582, 0.536, 0.2235], ["Hf", 0.9558, 0.5527, 0.2618], ["O", 0.748, 0.2992, 0.3641], ["O", 0.0512, 0.0838, 0.3651], ["O", 0.1959, 0.1025, 0.7989], ["O", 0.0276, 0.9076, 0.2141], ["O", 0.3573, 0.4621, 0.3616], ["Hf", 0.5872, 0.7753, 0.5081], ["O", 0.6107, 0.6846, 0.841], ["O", 0.7464, 0.6785, 0.6351], ["O", 0.4526, 0.7184, 0.3704], ["O", 0.3384, 0.6191, 0.8971], ["Zr", 0.1389, 0.3747, 0.1311], ["O", 0.3698, 0.6081, 0.1545], ["O", 0.3239, 0.2675, 0.5694], ["O", 0.2095, 0.2307, 0.2332], ["Hf", 0.9215, 0.2233, 0.3596], ["O", 0.327, 0.8185, 0.0208], ["Hf", 0.2063, 0.9358, 0.9197], ["O", 0.5655, 0.5639, 0.5302], ["Hf", 0.7812, 0.8083, 0.7782], ["Hf", 0.1995, 0.6572, 0.0608], ["O", 0.5187, 0.2663, 0.1571], ["O", 0.0298, 0.9918, 0.9898], ["O", 0.7473, 0.4178, 0.622], ["O", 0.4431, 0.0548, 0.6975], ["O", 0.4254, 0.1525, 0.3634], ["O", 0.673, 0.9017, 0.6611], ["O", 0.8428, 0.5717, 0.4129], ["Hf", 0.3531, 0.4418, 0.9099], ["Hf", 0.8515, 0.927, 0.3233], ["O", 0.2413, 0.7825, 0.4908], ["O", 0.4519, 0.2626, 0.8883], ["O", 0.6879, 0.207, 0.8275], ["Hf", 0.8218, 0.2626, 0.6831], ["O", 0.9338, 0.8214, 0.6947], ["O", 0.6632, 0.1497, 0.6016], ["O", 0.7981, 0.8919, 0.1429], ["Hf", 0.4371, 0.7654, 0.8464], ["Hf", 0.9552, 0.8214, 0.0501], ["Hf", 0.6132, 0.1667, 0.4265], ["O", 0.2497, 0.0186, 0.2734], ["Hf", 0.2591, 0.6214, 0.3771], ["O", 0.1054, 0.7794, 0.9468], ["O", 0.7319, 0.8126, 0.3998], ["Hf", 0.0987, 0.0781, 0.1572], ["O", 0.4588, 0.7595, 0.6573], ["O", 0.0213, 0.6812, 0.1388], ["O", 0.5285, 0.9279, 0.8924], ["O", 0.9152, 0.1582, 0.8186], ["O", 0.706, 0.4677, 0.8853], ["Hf", 0.9226, 0.6969, 0.5543], ["Hf", 0.2265, 0.1767, 0.4207], ["O", 0.3192, 0.3648, 0.0784], ["O", 0.5306, 0.4723, 0.0221], ["O", 0.4684, 0.4515, 0.7329], ["O", 0.8031, 0.3033, 0.0296], ["O", 0.228, 0.0175, 0.518], ["O", 0.9759, 0.3745, 0.2443], ["Hf", 0.1491, 0.8956, 0.3762], ["Zr", 0.6436, 0.5335, 0.723], ["Hf", 0.0961, 0.4583, 0.5794], ["O", 0.4948, 0.9657, 0.1724], ["O", 0.6629, 0.1131, 0.0502], ["O", 0.5491, 0.3333, 0.4698], ["O", 0.0977, 0.3097, 0.4555], ["O", 0.4991, 0.9307, 0.4837], ["O", 0.2948, 0.8696, 0.7749], ["O", 0.2652, 0.5327, 0.5645], ["O", 0.0615, 0.236, 0.0178], ["O", 0.608, 0.5118, 0.269], ["O", 0.2655, 0.0652, 0.0448], ["Hf", 0.6897, 0.4614, 0.4235], ["Hf", 0.3534, 0.9028, 0.5931], ["Hf", 0.3961, 0.1182, 0.1806], ["Zr", 0.3506, 0.1992, 0.7451], ["O", 0.0018, 0.582, 0.6591], ["O", 0.2362, 0.7685, 0.2518], ["O", 0.0012, 0.348, 0.7089], ["O", 0.0734, 0.5872, 0.4295], ["O", 0.5781, 0.7501, 0.0873], ["O", 0.237, 0.345, 0.7929], ["Hf", 0.6255, 0.2999, 0.9863], ["Hf", 0.6871, 0.6037, 0.0225], ["O", 0.8101, 0.5639, 0.1453], ["Hf", 0.8471, 0.1403, 0.9989], ["O", 0.9797, 0.8351, 0.4341], ["Hf", 0.0809, 0.2381, 0.8333], ["O", 0.919, 0.1268, 0.1781], ["O", 0.7618, 0.9665, 0.8926], ["O", 0.8216, 0.728, 0.9494], ["O", 0.8945, 0.1977, 0.5388], ["O", 0.1585, 0.4912, 0.9825]]}, "run_times": ["r²SCAN and HSE06 on the channel in our DFT code, 2 runs (3 to 12 atoms): 22 to 28 s each on 16 vCPUs (AMD EPYC, Intel Xeon).", "melt, quench and vibrations of the glass with PET-MAD, 6 runs (99 atoms): 1,699 to 2,197 s each on 4 vCPUs (AMD EPYC).", "r²SCAN relaxation of the glass in our DFT code, 6 runs (99 atoms): 256 to 1,039 s each on 16 vCPUs (AMD EPYC, Intel Xeon).", "levels of the glass in our DFT code, once with HSE06 and twice with dielectric-dependent PBE0, 6 runs (99 atoms): 452 to 1,726 s each on 16 vCPUs (AMD EPYC, Intel Xeon).", "melt and quench of the film with PET-MAD, 16 runs (123 atoms): 655 to 2,129 s each on 4 vCPUs (AMD EPYC, Intel Xeon).", "relaxation of the sheet on the film with PET-MAD and D3, 16 runs (159 atoms): 345 to 742 s each on 4 vCPUs (AMD EPYC, Intel Xeon).", "r²SCAN+rVV10 relaxation of the stack in our DFT code, 16 runs (159 atoms): 82 to 187 s each on 16 vCPUs (AMD EPYC, Intel Xeon)."]}